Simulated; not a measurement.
{"formula": "LaC", "space_group": "C2/m", "property": "band gap", "method": {"name": "HSE06, without phonons or spin–orbit coupling", "program": "dft", "known_error": "In our tests HSE06 closed several narrow gaps, of up to 0.3 eV, and an optical one of 0.75 eV. A zero can also be false where the real crystal has a lower symmetry."}, "caution": "The crystal's structure or ground state is in some doubt; see the notes after the results.", "values": {"band_gap_eV": 0.0}, "structure": {"cell": {"a": 8.59, "b": 4.077, "c": 5.817, "beta": 127.37}, "sites": [["La", "4i", 0.2486, 0, 0.2485], ["C", "4i", 0.026, 0, 0.4078]], "relaxed_in": "r²SCAN", "starting_structure": "a calculated one from the Alexandria database"}, "ground_state": {"method": "r²SCAN", "program": "dft", "energy_above_hull_meV_per_atom": 41, "band_gap_eV": 0.0, "magnetic_order": "none"}, "notes_on_the_results": {"notes": ["The remaining notes are on the crystal's structure and ground state.", "The crystal lies 41 meV per atom above another structure of this formula, one from Alexandria in space group P-1."]}, "run_times": {"this_property": ["HSE06 single point with band energies (4 atoms, 192 k-points, bands at 14 k-points): 7 s on 16 vCPUs (AMD EPYC)."]}}